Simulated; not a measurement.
{"series": "Responses to fields and strains: GaN with 3n Mg on cation sites and n Mo on cation sites, in a cell of 48 formula units, stress-free", "what_changes": "the number n", "about": "These values are gathered from the members' own records, and the series may have further members that aren't given here. A pair of members is compared in the methods that have both. The methods disagree on it if two put it in opposite orders, each by more than any stated margin, and it's otherwise too close to tell if one is within that margin. Signs are counted likewise. A percentage is null where the mean size is within the margin. Agreement between methods doesn't show that they're right.", "quantities": [{"quantity": "the wurtzite phase's static permittivity along c", "methods_and_checks": ["DFT, for one domain at 0 K, from structures that the learned potential PET-MAD proposed. Each functional has its own relaxations. Against measurements, the static permittivity of stress-free cells in r²SCAN+rVV10 had errors of +0 to +1% (2 values) in GaN."], "members": [{"member": "n = 0 (Ga48N48)", "r²SCAN+rVV10": 10.54, "r²SCAN": 10.63, "PBEsol": 11.19, "LDA": 10.7, "HSE06": 10.28}, {"member": "n = 1 (Ga44Mg3MoN48)", "r²SCAN+rVV10": 11.51, "r²SCAN": 11.63, "PBEsol": 12.32, "LDA": 11.81, "HSE06": 11.31}, {"member": "n = 2 (Ga40Mg6Mo2N48)", "r²SCAN+rVV10": 12.56, "r²SCAN": 12.7, "PBEsol": 13.51, "LDA": 13.01, "HSE06": 12.42}, {"member": "n = 4 (Ga32Mg12Mo4N48)", "note": "Its own record lists a doubt. In r²SCAN+rVV10 and r²SCAN the wurtzite phase's gap is under 0.6 eV, where a functional's error in the gap can weigh heavily on the responses.", "r²SCAN+rVV10": 13.27, "r²SCAN": 13.38, "HSE06": 12.89}, {"member": "n = 6 (Ga24Mg18Mo6N48)", "note": "No value in r²SCAN+rVV10. Its gap is under 0.3 eV, so no response was calculated.", "HSE06": 16.4}], "agreement": {"margin": 0.05, "all methods": {"on_each_member's_sign": {"agree": 4, "disagree": 0}, "on_each_pair's_order": {"agree": 6, "disagree": 0}}, "r²SCAN+rVV10 against HSE06": {"on_each_member's_sign": {"agree": 4, "disagree": 0}, "on_each_pair's_order": {"agree": 6, "disagree": 0}, "mean_difference": 0.245, "mean_absolute_difference_as_percent_of_the_mean_size": 2.1, "mean_absolute_difference_in_changes_between_members_as_percent_of_their_mean_size": 8.7}, "r²SCAN against HSE06": {"on_each_member's_sign": {"agree": 4, "disagree": 0}, "on_each_pair's_order": {"agree": 6, "disagree": 0}, "mean_difference": 0.36, "mean_absolute_difference_as_percent_of_the_mean_size": 3.1, "mean_absolute_difference_in_changes_between_members_as_percent_of_their_mean_size": 7.4}, "PBEsol against HSE06": {"on_each_member's_sign": {"agree": 3, "disagree": 0}, "on_each_pair's_order": {"agree": 3, "disagree": 0}, "mean_difference": 1.0, "mean_absolute_difference_as_percent_of_the_mean_size": 8.9, "mean_absolute_difference_in_changes_between_members_as_percent_of_their_mean_size": 8.4}, "LDA against HSE06": {"on_each_member's_sign": {"agree": 3, "disagree": 0}, "on_each_pair's_order": {"agree": 3, "disagree": 0}, "mean_difference": 0.503, "mean_absolute_difference_as_percent_of_the_mean_size": 4.4, "mean_absolute_difference_in_changes_between_members_as_percent_of_their_mean_size": 7.9}}}, {"quantity": "the wurtzite phase's e33, in C/m²", "methods_and_checks": ["DFT, for one domain at 0 K, from structures that the learned potential PET-MAD proposed. Each functional has its own relaxations. This quantity wasn't checked against measurements in GaN."], "members": [{"member": "n = 0 (Ga48N48)", "r²SCAN+rVV10": 0.79, "r²SCAN": 0.73, "PBEsol": 0.75, "LDA": 0.81, "HSE06": 0.77}, {"member": "n = 1 (Ga44Mg3MoN48)", "r²SCAN+rVV10": 0.86, "r²SCAN": 0.78, "PBEsol": 0.83, "LDA": 0.91, "HSE06": 0.79}, {"member": "n = 2 (Ga40Mg6Mo2N48)", "r²SCAN+rVV10": 0.99, "r²SCAN": 0.9, "PBEsol": 0.96, "LDA": 1.05, "HSE06": 0.9}, {"member": "n = 4 (Ga32Mg12Mo4N48)", "note": "Its own record lists a doubt. In r²SCAN+rVV10 and r²SCAN the wurtzite phase's gap is under 0.6 eV, where a functional's error in the gap can weigh heavily on the responses.", "r²SCAN+rVV10": 1.06, "r²SCAN": 0.97, "HSE06": 0.93}, {"member": "n = 6 (Ga24Mg18Mo6N48)", "note": "No value in r²SCAN+rVV10. Its gap is under 0.3 eV, so no response was calculated.", "HSE06": 1.19}], "agreement": {"margin": 0.015, "all methods": {"on_each_member's_sign": {"agree": 4, "disagree": 0}, "on_each_pair's_order": {"agree": 6, "disagree": 0}}, "r²SCAN+rVV10 against HSE06": {"on_each_member's_sign": {"agree": 4, "disagree": 0}, "on_each_pair's_order": {"agree": 6, "disagree": 0}, "mean_difference": 0.0775, "mean_absolute_difference_as_percent_of_the_mean_size": 9.1, "mean_absolute_difference_in_changes_between_members_as_percent_of_their_mean_size": 59.3}, "r²SCAN against HSE06": {"on_each_member's_sign": {"agree": 4, "disagree": 0}, "on_each_pair's_order": {"agree": 6, "disagree": 0}, "mean_difference": -0.0025, "mean_absolute_difference_as_percent_of_the_mean_size": 2.7, "mean_absolute_difference_in_changes_between_members_as_percent_of_their_mean_size": 42.4}, "PBEsol against HSE06": {"on_each_member's_sign": {"agree": 3, "disagree": 0}, "on_each_pair's_order": {"agree": 3, "disagree": 0}, "mean_difference": 0.0267, "mean_absolute_difference_as_percent_of_the_mean_size": 4.9, "mean_absolute_difference_in_changes_between_members_as_percent_of_their_mean_size": 61.5}, "LDA against HSE06": {"on_each_member's_sign": {"agree": 3, "disagree": 0}, "on_each_pair's_order": {"agree": 3, "disagree": 0}, "mean_difference": 0.103, "mean_absolute_difference_as_percent_of_the_mean_size": 12.6, "mean_absolute_difference_in_changes_between_members_as_percent_of_their_mean_size": 84.6}}}, {"quantity": "the wurtzite phase's d33 with its plane clamped, in pm/V", "methods_and_checks": ["DFT, for one domain at 0 K, from structures that the learned potential PET-MAD proposed. Each functional has its own relaxations. This quantity wasn't checked against measurements in GaN."], "members": [{"member": "n = 0 (Ga48N48)", "r²SCAN+rVV10": 1.96, "r²SCAN": 1.82, "PBEsol": 1.96, "LDA": 1.98, "HSE06": 1.92}, {"member": "n = 1 (Ga44Mg3MoN48)", "r²SCAN+rVV10": 2.37, "r²SCAN": 2.18, "PBEsol": 2.41, "LDA": 2.48, "HSE06": 2.19}, {"member": "n = 2 (Ga40Mg6Mo2N48)", "r²SCAN+rVV10": 3.03, "r²SCAN": 2.79, "PBEsol": 3.14, "LDA": 3.22, "HSE06": 2.78}, {"member": "n = 4 (Ga32Mg12Mo4N48)", "note": "Its own record lists a doubt. In r²SCAN+rVV10 and r²SCAN the wurtzite phase's gap is under 0.6 eV, where a functional's error in the gap can weigh heavily on the responses.", "r²SCAN+rVV10": 3.87, "r²SCAN": 3.57, "HSE06": 3.4}, {"member": "n = 6 (Ga24Mg18Mo6N48)", "note": "No value in r²SCAN+rVV10. Its gap is under 0.3 eV, so no response was calculated.", "HSE06": 6.4}], "agreement": {"margin": 0.05, "all methods": {"on_each_member's_sign": {"agree": 4, "disagree": 0}, "on_each_pair's_order": {"agree": 6, "disagree": 0}}, "r²SCAN+rVV10 against HSE06": {"on_each_member's_sign": {"agree": 4, "disagree": 0}, "on_each_pair's_order": {"agree": 6, "disagree": 0}, "mean_difference": 0.235, "mean_absolute_difference_as_percent_of_the_mean_size": 9.1, "mean_absolute_difference_in_changes_between_members_as_percent_of_their_mean_size": 27.0}, "r²SCAN against HSE06": {"on_each_member's_sign": {"agree": 4, "disagree": 0}, "on_each_pair's_order": {"agree": 6, "disagree": 0}, "mean_difference": 0.0175, "mean_absolute_difference_as_percent_of_the_mean_size": 2.8, "mean_absolute_difference_in_changes_between_members_as_percent_of_their_mean_size": 16.5}, "PBEsol against HSE06": {"on_each_member's_sign": {"agree": 3, "disagree": 0}, "on_each_pair's_order": {"agree": 3, "disagree": 0}, "mean_difference": 0.207, "mean_absolute_difference_as_percent_of_the_mean_size": 9.0, "mean_absolute_difference_in_changes_between_members_as_percent_of_their_mean_size": 37.2}, "LDA against HSE06": {"on_each_member's_sign": {"agree": 3, "disagree": 0}, "on_each_pair's_order": {"agree": 3, "disagree": 0}, "mean_difference": 0.263, "mean_absolute_difference_as_percent_of_the_mean_size": 11.5, "mean_absolute_difference_in_changes_between_members_as_percent_of_their_mean_size": 44.2}}}, {"quantity": "the wurtzite phase's thickness coupling kt², in %", "methods_and_checks": ["DFT, for one domain at 0 K, from structures that the learned potential PET-MAD proposed. Each functional has its own relaxations. This quantity wasn't checked against measurements in GaN."], "members": [{"member": "n = 0 (Ga48N48)", "r²SCAN+rVV10": 1.6, "r²SCAN": 1.4, "PBEsol": 1.5, "LDA": 1.7, "HSE06": 1.6}, {"member": "n = 1 (Ga44Mg3MoN48)", "r²SCAN+rVV10": 2.0, "r²SCAN": 1.6, "PBEsol": 1.8, "LDA": 2.1, "HSE06": 1.7}, {"member": "n = 2 (Ga40Mg6Mo2N48)", "r²SCAN+rVV10": 2.6, "r²SCAN": 2.2, "PBEsol": 2.5, "LDA": 2.9, "HSE06": 2.2}, {"member": "n = 4 (Ga32Mg12Mo4N48)", "note": "Its own record lists a doubt. In r²SCAN+rVV10 and r²SCAN the wurtzite phase's gap is under 0.6 eV, where a functional's error in the gap can weigh heavily on the responses.", "r²SCAN+rVV10": 3.4, "r²SCAN": 2.8, "HSE06": 2.7}, {"member": "n = 6 (Ga24Mg18Mo6N48)", "note": "No value in r²SCAN+rVV10. Its gap is under 0.3 eV, so no response was calculated.", "HSE06": 5.0}], "agreement": {"margin": 0.15, "all methods": {"on_each_member's_sign": {"agree": 4, "disagree": 0}, "on_each_pair's_order": {"agree": 5, "disagree": 0, "too_close_to_tell": 1}}, "r²SCAN+rVV10 against HSE06": {"on_each_member's_sign": {"agree": 4, "disagree": 0}, "on_each_pair's_order": {"agree": 5, "disagree": 0, "too_close_to_tell": 1}, "mean_difference": 0.35, "mean_absolute_difference_as_percent_of_the_mean_size": 17.1, "mean_absolute_difference_in_changes_between_members_as_percent_of_their_mean_size": 57.9}, "r²SCAN against HSE06": {"on_each_member's_sign": {"agree": 4, "disagree": 0}, "on_each_pair's_order": {"agree": 5, "disagree": 0, "too_close_to_tell": 1}, "mean_difference": -0.05, "mean_absolute_difference_as_percent_of_the_mean_size": 4.9, "mean_absolute_difference_in_changes_between_members_as_percent_of_their_mean_size": 26.3}, "PBEsol against HSE06": {"on_each_member's_sign": {"agree": 3, "disagree": 0}, "on_each_pair's_order": {"agree": 2, "disagree": 0, "too_close_to_tell": 1}, "mean_difference": 0.1, "mean_absolute_difference_as_percent_of_the_mean_size": 9.1, "mean_absolute_difference_in_changes_between_members_as_percent_of_their_mean_size": 66.7}, "LDA against HSE06": {"on_each_member's_sign": {"agree": 3, "disagree": 0}, "on_each_pair's_order": {"agree": 2, "disagree": 0, "too_close_to_tell": 1}, "mean_difference": 0.4, "mean_absolute_difference_as_percent_of_the_mean_size": 21.8, "mean_absolute_difference_in_changes_between_members_as_percent_of_their_mean_size": 100.0}}}, {"quantity": "the wurtzite phase's C33, in GPa", "methods_and_checks": ["DFT, for one domain at 0 K, from structures that the learned potential PET-MAD proposed. Each functional has its own relaxations. Against measurements, the stiffness of stress-free cells in r²SCAN+rVV10 had errors of −2 to +5% (5 values) in GaN."], "members": [{"member": "n = 0 (Ga48N48)", "r²SCAN+rVV10": 404.0, "r²SCAN": 399.0, "PBEsol": 382.0, "LDA": 409.0, "HSE06": 401.0}, {"member": "n = 1 (Ga44Mg3MoN48)", "r²SCAN+rVV10": 363.0, "r²SCAN": 359.0, "PBEsol": 343.0, "LDA": 367.0, "HSE06": 361.0}, {"member": "n = 2 (Ga40Mg6Mo2N48)", "r²SCAN+rVV10": 326.0, "r²SCAN": 322.0, "PBEsol": 306.0, "LDA": 327.0, "HSE06": 324.0}, {"member": "n = 4 (Ga32Mg12Mo4N48)", "note": "Its own record lists a doubt. In r²SCAN+rVV10 and r²SCAN the wurtzite phase's gap is under 0.6 eV, where a functional's error in the gap can weigh heavily on the responses.", "r²SCAN+rVV10": 275.0, "r²SCAN": 272.0, "HSE06": 274.0}, {"member": "n = 6 (Ga24Mg18Mo6N48)", "note": "No value in r²SCAN+rVV10. Its gap is under 0.3 eV, so no response was calculated.", "HSE06": 185.0}], "agreement": {"margin": 1.5, "all methods": {"on_each_member's_sign": {"agree": 4, "disagree": 0}, "on_each_pair's_order": {"agree": 6, "disagree": 0}}, "r²SCAN+rVV10 against HSE06": {"on_each_member's_sign": {"agree": 4, "disagree": 0}, "on_each_pair's_order": {"agree": 6, "disagree": 0}, "mean_difference": 2.0, "mean_absolute_difference_as_percent_of_the_mean_size": 0.6, "mean_absolute_difference_in_changes_between_members_as_percent_of_their_mean_size": 1.4}, "r²SCAN against HSE06": {"on_each_member's_sign": {"agree": 4, "disagree": 0}, "on_each_pair's_order": {"agree": 6, "disagree": 0}, "mean_difference": -2.0, "mean_absolute_difference_as_percent_of_the_mean_size": 0.6, "mean_absolute_difference_in_changes_between_members_as_percent_of_their_mean_size": 0.0}, "PBEsol against HSE06": {"on_each_member's_sign": {"agree": 3, "disagree": 0}, "on_each_pair's_order": {"agree": 3, "disagree": 0}, "mean_difference": -18.3, "mean_absolute_difference_as_percent_of_the_mean_size": 5.1, "mean_absolute_difference_in_changes_between_members_as_percent_of_their_mean_size": 1.3}, "LDA against HSE06": {"on_each_member's_sign": {"agree": 3, "disagree": 0}, "on_each_pair's_order": {"agree": 3, "disagree": 0}, "mean_difference": 5.67, "mean_absolute_difference_as_percent_of_the_mean_size": 1.6, "mean_absolute_difference_in_changes_between_members_as_percent_of_their_mean_size": 6.5}}}]}